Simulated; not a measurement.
{"formula": "CuC2S2O6F6", "space_group": "P-1", "property": "lattice thermal conductivity", "of": {"temperature_K": 600}, "method": {"name": "the phonons' Boltzmann equation with three-phonon, four-phonon and isotope scattering but none by spins, and wave-like tunnelling between branches, on forces from r²SCAN+rVV10", "program": "The DFT code, phono3py 4.13 and FourPhonon 1.3, with our own scripts for the force constants", "known_error": "In our tests near 300 K, some in PBEsol, crystals that were too anharmonic for this method or had imaginary modes came out at 0.3 to 4 times the measured value."}, "notes": ["The forces are those of the antiferromagnetic state that was calculated, at 0 K. Heat that the spins carry is left out, and so is their scattering of phonons. That scattering would lower the lattice's part, above all where the spins are disordered. In our test at 300 K, MnF₂, MnO and MnTe, and NiO and Fe₂O₃ with a U, came out at 0.7 to 1.4 times their measured conductivities, but Cr₂O₃ at 3.4 times.", "An element's sites are numbered in the order in which the structure lists them.", "Wavevectors q are in the reciprocal axes of the conventional cell.", "The remaining notes are on the crystal's structure and ground state.", "r²SCAN binds monovalent Cu in oxides too weakly against divalent Cu and the metal, by about 0.1 eV for each Cu atom in our test against measurement. So it makes Cu₂O unstable against CuO and Cu, though the real one is stable.", "Without a U, the gap in r²SCAN+rVV10 of a compound with moments on an open d shell can be several times too narrow.", "r²SCAN+rVV10 can choose the wrong magnetic order, or give one to a crystal that really has none."], "caution": "Some of these results are doubtful; see the notes after them.", "structure": {"cell": {"a": 4.723, "b": 4.868, "c": 10.525, "alpha": 87.84, "beta": 77.39, "gamma": 61.93}, "sites": [["Cu", "1a", 0, 0, 0], ["C", "2i", 0.4438, 0.7936, 0.336], ["S", "2i", 0.4492, 0.2722, 0.8437], ["O", "2i", 0.1393, 0.2574, 0.8815], ["O", "2i", 0.2747, 0.994, 0.1171], ["O", "2i", 0.4189, 0.5745, 0.869], ["F", "2i", 0.1607, 0.7896, 0.3825], ["F", "2i", 0.3194, 0.4334, 0.6162], ["F", "2i", 0.4133, 0.0675, 0.3706]], "relaxed_in": "r²SCAN+rVV10", "starting_structure": "a measured one from the Crystallography Open Database"}, "values": {"conductivity_W_per_m_K": null}, "ground_state": {"method": "r²SCAN+rVV10", "program": "dft", "energy_above_hull_meV_per_atom": 128, "magnetic_order": "antiferromagnetic"}, "notes_on_the_results": {"notes": ["The conductivity isn't settled, since the calculation gives its phonons a mean width of 29.6% of their frequencies, counting none as over 100%, which is too wide for the method, whose limit is 8%. That width may be the method's error, since the crystal has stiff bonds, with phonons up to 1328 cm⁻¹, and where such bonds swing, as in a molecular ion, this method can overstate four-phonon scattering. Without four-phonon scattering, whose calculated rates are unsure once they are so high, the mean width would be 4.9%. The fitted force constants give no imaginary phonon.", "Much of the heat would pass by tunnelling between modes, which this method overestimates in a crystal of weakly bound layers, chains or molecules. The solution itself came to 1.55 W/(m K), as a mean over directions. That and the figures below may be far off, and count as no values. In our tests, crystals that were too anharmonic mostly came out at 0.4 to 0.9 times their measured conductivities, but CuI at 4 times. The force constants were fitted to the forces in 70 randomly displaced supercells, with Born charges found by perturbation theory with PBEsol+U, on the crystal as relaxed in that, with a U of 7 eV on Cu.", "By direction, the solution came to 2.00 W/(m K) along a, 1.96 along b and 0.84 along c, and its principal values are 0.77, 1.86 and 2.03. The lowest lies 5° from the normal to a and b. The lowest isn't settled, since much of it is tunnelling between modes, which this method overestimates across weakly bound layers or chains.", "The heat capacity is 2.86 MJ/(m³ K). In displacements as large as classical thermal motion's, the cubic forces are 19% of the harmonic ones. The strongest bonds set that figure, which says little of a loosely held atom. Over all the modes, most of which carry little heat, the phonons' widths are on average 29.6% of their frequencies, and would be 4.9% without four-phonon scattering. Four-phonon collisions make 55% of the scattering of those that carry the heat.", "Half of the heat is carried by phonons below 138 cm⁻¹, and nine tenths below 1197, in a spectrum that reaches 1328 and whose widest gap runs from 766 to 996. Half is carried by free paths of over 0.38 nm, in modes that hold 3.4% of the heat capacity. Half is carried by phonons that are faster than 1.6 km/s, and half by those that live longer than 0.26 ps. These medians follow whichever modes still carry the heat, so more scattering can raise them.", "By frequency, in steps of 200 cm⁻¹ from zero, the shares of the heat are 62, 10, 2, 9, 0, 7 and 10%. By branch, counted from the lowest at each wavevector, the first 6 carry 11, 7, 6, 1, 1 and 0%, and the other 45 together 74%.", "These are the 8 modes with the largest shares of the heat on this mesh of 405 wavevectors, each with its number of equivalent wavevectors, its frequency, speed and lifetime, and their joint share: branch 1 at q = (1/9, 0, 0), ×2, 13 cm⁻¹, 2.2 km/s, 1.6 ps, 1.4%; branch 49 at q = (1/9, 0, 1/5), ×2, 1244 cm⁻¹, 7.8 km/s, 0.39 ps, 1.3%; branch 3 at q = (0, 0, 1/5), ×2, 26 cm⁻¹, 3.6 km/s, 0.65 ps, 1.1%; branch 1 at q = (1/9, 0, 1/5), ×2, 20 cm⁻¹, 2.3 km/s, 1.2 ps, 1.1%; branch 1 at q = (0, 1/9, 0), ×2, 15 cm⁻¹, 1.9 km/s, 1.6 ps, 1.1%; branch 2 at q = (1/9, 1/9, 0), ×2, 22 cm⁻¹, 2.3 km/s, 1.0 ps, 1.1%; branch 3 at q = (0, 1/9, 1/5), ×2, 36 cm⁻¹, 2.8 km/s, 0.81 ps, 0.9%; branch 1 at q = (0, 1/9, −1/5), ×2, 20 cm⁻¹, 1.8 km/s, 1.8 ps, 0.9%. The modes nearest Γ also stand for the longer waves that the mesh misses, so their shares, and those of the lowest frequencies, depend on the mesh. The four-phonon rates are sampled at random, so the lifetime and share of a mode that is scattered mostly that way can be far off.", "It would be 29% higher without four-phonon scattering, the same with one isotope of each element, and the same by relaxation times, which treat every collision as resisting the flow. Tunnelling between modes gives 93% of it, or 1.5 W/(m K), which is left out of the shares of the heat above. In grains of 100 nm, whose walls scatter every phonon, it is 1.55 W/(m K), or 100% as much. Of the heat in those grains, tunnelling aside, half is carried below 138 cm⁻¹ and nine tenths below 1197, and the lowest three branches carry 24%. Tunnelling isn't calculated again for the mean values without four-phonon scattering, with one isotope of each element and in grains, but is held at 1.5 W/(m K).", "By the fitted force constants, the lowest optical mode at Γ is 51 cm⁻¹, with 78% of its kinetic energy on F (32% on F3 and 24% on F1) and 10% on C; and the lowest mode of the waves that double the cell, at q = (0, 0, 1/2), is 15 cm⁻¹, with 31% of its kinetic energy on O (11% on O3 and 10% on O2), 25% on F (10% on F3), 19% on S and 19% on Cu. Under 40 cm⁻¹ the fit can be off by tens of cm⁻¹, and can hide a weak instability.", "At 600 K its phonons are strongly damped. Heat then also shifts their frequencies, which is left out, and can change the value by a third or more. The widths and the four-phonon share may be too high, and the conductivity too low, since the crystal has stiff bonds, with phonons up to 1328 cm⁻¹, and where such bonds swing, as in a molecular ion, this method can overstate four-phonon scattering.", "In its harmonic spectrum, by frozen waves, a mode at Γ or on the zone's boundary is too soft, beside the calculation's noise, to be sure of its frequency or that it's real.", "The remaining notes are on the crystal's structure and ground state.", "Its volume ends 6% smaller than in the measured structure from which it began. The calculation leaves out thermal and zero-point expansion."]}, "run_times": {"this_property": ["Drawing of randomly displaced supercells: 4 s on 4 vCPUs (Intel Xeon).", "r²SCAN+rVV10 single point, 74 runs (spin-polarised): from 32 s (136 atoms, 4 k-points) to 2.5 min (170 atoms, 9 k-points) on 16 vCPUs (AMD EPYC), summing to 81 min.", "PBEsol+U single point, 2 runs (34 atoms, 30 k-points, spin-polarised): 14 s each on 16 vCPUs (AMD EPYC).", "PBEsol+U search for the lowest filling of the orbitals (34 atoms, 6 k-points, spin-polarised, light settings): 14 s on 4 vCPUs (AMD EPYC).", "PBEsol+U relaxation, 3 runs (34 atoms, spin-polarised): from 15 s (20 k-points, 2 steps) to 58 s (30 k-points, 14 steps) on 16 vCPUs (AMD EPYC), summing to 1.7 min.", "PBEsol+U single point with band energies, 2 runs (34 atoms, 96 k-points, spin-polarised): 58 s (bands at 111 k-points) and 60 s (bands at 90 k-points) on 16 vCPUs (AMD EPYC).", "PBEsol+U DFPT permittivity and Born charges with their ground state (34 atoms, 36 k-points, 144-point k-mesh for the field's response in a reduced basis, spin-polarised): 8.2 min on 32 vCPUs (AMD EPYC).", "phono3py and FourPhonon, phonon Boltzmann transport with three-phonon scattering and randomly sampled four-phonon processes, after a fit of force constants to given forces (17 atoms, 405 three-phonon q-points): 11 min on 16 vCPUs (AMD EPYC).", "Together these used 30 vCPU-hours."]}}